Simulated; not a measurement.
{"formula": "La4BiSbAs2", "space_group": "P2/m", "property": "relaxed structure and formation energy", "method": {"name": "r²SCAN+rVV10", "program": "dft"}, "notes": ["A learned potential took the relaxation's first steps, and DFT finished it. No distortion of lower symmetry was looked for, except any that an order of spins or orbitals brings, so the crystal may be unstable against one.", "The values with spin–orbit coupling rest on a further run, with no atom moved. All the others leave it out.", "The hull is built from a list of measured and predicted phases of these elements, in the same method. Most of those were relaxed by a learned potential and then loosely by DFT, which in a few left the potential's cell as it was.", "Without spin–orbit coupling, which lowers free atoms of Tl, Pb, Bi and Po, the cohesive energy is too high.", "The states at the Fermi level are averaged over about 0.1 eV.", "A label such as La1 counts that element's sites, in the structure's order.", "Our list of phases has no other structure of this formula, so none was compared."], "structure": {"cell": {"a": 7.785, "b": 4.493, "c": 7.842, "beta": 109.33}, "sites": [["La", "2m", 0.2464, 0, 0.7341], ["La", "2n", 0.2575, 0.5, 0.2674], ["Bi", "1a", 0, 0, 0], ["Sb", "1e", 0.5, 0.5, 0], ["As", "1f", 0, 0.5, 0.5], ["As", "1g", 0.5, 0, 0.5]], "relaxed_in": "r²SCAN+rVV10", "before_relaxation": {"source": "a calculated one from the Alexandria database", "space_group": "P2/m", "cell": {"a": 7.8, "b": 4.505, "c": 7.868, "beta": 109.27}, "sites": [["La", "2m", 0.2465, 0, 0.7333], ["La", "2n", 0.2583, 0.5, 0.2683], ["Bi", "1a", 0, 0, 0], ["Sb", "1e", 0.5, 0.5, 0], ["As", "1f", 0, 0.5, 0.5], ["As", "1g", 0.5, 0, 0.5]]}}, "values": {"formation_energy_eV_per_atom": -1.603, "energy_above_hull_meV_per_atom": 20, "cohesive_energy_eV_per_atom": 5.15, "band_gap_eV": 0.0, "states_at_fermi_level_per_eV_per_atom": 0.06, "unenhanced_sommerfeld_coefficient_mJ_per_K2_per_mol_of_atoms": 0.15, "density_g_per_cm3": 6.65, "volume_Å3_per_atom": 32.36, "magnetic_order": "none", "formation_energy_with_spin_orbit_eV_per_atom": -1.606, "band_gap_with_spin_orbit_eV": 0.0, "states_at_fermi_level_with_spin_orbit_per_eV_per_atom": 0.09, "dimensions_of_bonding": 3, "is_polar": false, "nearest_neighbours_Å": {"La–As": 3.11, "La–Sb": 3.25, "La–Bi": 3.27}, "neighbours": {"La1": "3 As (1 at 3.11 and 2 at 3.13 Å), 2 Sb at 3.25 Å and 1 Bi at 3.27 Å", "La2": "3 As (2 at 3.11 and 1 at 3.13 Å), 1 Sb at 3.25 Å and 2 Bi at 3.27 Å", "Bi": "6 La at 3.27 Å [octahedron, angles 87 to 93°]", "Sb": "6 La at 3.25 Å [octahedron, angles 87 to 93°]", "As1": "6 La at 3.13 Å [AsLa₆ octahedron]", "As2": "6 La at 3.11 Å [AsLa₆ octahedron]"}, "lowest_mixture_of_other_formulas": [{"formula": "LaAs", "space_group": "Fm-3m", "share_of_atoms": 0.5, "formation_energy_eV_per_atom": -1.834, "structure_is_from": "the Materials Project"}, {"formula": "LaBi", "space_group": "Fm-3m", "share_of_atoms": 0.25, "formation_energy_eV_per_atom": -1.305, "structure_is_from": "the Materials Project"}, {"formula": "LaSb", "space_group": "Fm-3m", "share_of_atoms": 0.25, "formation_energy_eV_per_atom": -1.52, "structure_is_from": "the Materials Project"}], "energy_above_that_mixture_meV_per_atom": 20}, "notes_on_the_results": {"notes": ["Through its 3 As, each La shares edges with 3 La, and corners with 9 La (La–As–La 92 to 180°). That count leaves out Bi and Sb.", "The formation energy is relative to double hcp La, rhombohedral Bi, rhombohedral Sb and grey As.", "No lower state came from starting with parallel spins.", "It has no gap, as the valence and conduction bands overlap, by at least 0.27 eV.", "With spin–orbit coupling it has no gap, as the valence and conduction bands overlap by at least 0.41 eV. Without it there is none, as they overlap by at least 0.27 eV. The two overlaps come from different k-points, so a change in them needn't all be the coupling's."], "on_the_method": {"known_error": "On compounds with a large volume per atom in our tests, it missed measured formation enthalpies by 0.06 eV per atom and volumes by 1.7% on average. Its competing phases and elements may have used any of our builds. Put on one zero, their energies agreed within 0.13 meV per atom in nine of ten, but about one magnetic run in fifty ended in another state."}}, "run_times": {"relaxation_and_ground_state": ["The learned potential PET-MAD, first guess at the structure, which DFT may not use (8 atoms): 13 s on 4 vCPUs (AMD EPYC).", "r²SCAN+rVV10 single point, 2 runs (8 atoms): 13 s (32 k-points, spin-polarised) and 16 s (120 k-points, light settings) on 4 vCPUs (AMD EPYC).", "r²SCAN+rVV10 single point, 3 runs (8 atoms): from 9 s (120 k-points, spin-polarised, light settings) to 12 s (336 k-points) on 16 vCPUs (AMD EPYC), summing to 30 s.", "r²SCAN+rVV10 relaxation (8 atoms, 144 k-points, 4 steps): 13 s on 16 vCPUs (AMD EPYC).", "r²SCAN+rVV10 single point with band energies, 3 runs (8 atoms, 168 k-points): from 9 s (bands at 17 k-points) to 18 s (bands at 265 k-points) on 16 vCPUs (AMD EPYC), summing to 38 s.", "r²SCAN+rVV10 single point with density of states (8 atoms, 80 k-points, 640-point k-mesh for the density of states): 17 s on 16 vCPUs (AMD EPYC).", "r²SCAN+rVV10+SOC single point with density of states (8 atoms, 80 k-points, 640-point k-mesh for the density of states): 45 s on 16 vCPUs (AMD EPYC).", "r²SCAN+rVV10+SOC single point with band energies (8 atoms, 80 k-points, bands at 13 k-points): 17 s on 16 vCPUs (AMD EPYC).", "Together these used 45 vCPU-minutes."]}}